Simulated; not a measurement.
{"formula": "Rb2TeS2", "space_group": "Cmc2_1", "property": "relaxed structure and formation energy", "method": {"name": "r²SCAN+rVV10", "program": "dft"}, "notes": ["A learned potential took the relaxation's first steps, and DFT finished it. No distortion of lower symmetry was looked for, except any that an order of spins or orbitals brings, so the crystal may be unstable against one.", "The values with spin–orbit coupling rest on a further run, with no atom moved. All the others leave it out.", "The hull is built from a list of measured and predicted phases of these elements, in the same method. Most of those were relaxed by a learned potential and then loosely by DFT, which in a few left the potential's cell as it was.", "A label such as Rb1 counts that element's sites, in the structure's order.", "The formation energy is relative to bcc Rb, trigonal Te and orthorhombic S₈.", "Our list of phases has no other structure of this formula, so none was compared.", "The gap in r²SCAN+rVV10 is typically 20 to 30% too narrow, by our tests."], "structure": {"cell": {"a": 7.621, "b": 10.672, "c": 7.789}, "sites": [["Rb", "4a", 0, 0.0713, 0], ["Rb", "4a", 0, 0.3945, 0.1932], ["Te", "4a", 0, 0.2801, 0.6434], ["S", "8b", 0.2405, 0.3402, 0.8309]], "relaxed_in": "r²SCAN+rVV10", "before_relaxation": {"source": "a calculated one, made by putting other elements into a structure from the Materials Project or the Crystallography Open Database and relaxing it with the learned potential PET-OMat", "space_group": "Cmc2_1", "cell": {"a": 7.797, "b": 10.949, "c": 8.017}, "sites": [["Rb", "4a", 0, 0.0725, 0], ["Rb", "4a", 0, 0.3952, 0.1931], ["Te", "4a", 0, 0.281, 0.6476], ["S", "8b", 0.241, 0.3378, 0.8269]]}}, "values": {"formation_energy_eV_per_atom": -0.995, "energy_above_hull_meV_per_atom": 0, "cohesive_energy_eV_per_atom": 3.06, "band_gap_eV": 1.39, "gap_is_direct": false, "least_direct_gap_eV": 1.43, "density_g_per_cm3": 3.8, "volume_Å3_per_atom": 31.68, "magnetic_order": "none", "formation_energy_with_spin_orbit_eV_per_atom": -0.994, "band_gap_with_spin_orbit_eV": 1.35, "least_direct_gap_with_spin_orbit_eV": 1.38, "dimensions_of_bonding": 3, "is_polar": true, "nearest_neighbours_Å": {"Te–S": 2.43, "Rb–S": 3.37}, "neighbours": {"Rb1": "6 S (2 at 3.38, 2 at 3.42 and 2 at 3.65 Å), 2 Te at 3.56 and 3.91 Å and 1 Rb at 3.76 Å [2 more Te at 4.28 Å]", "Rb2": "6 S (2 at 3.37, 2 at 3.41 and 2 at 3.54 Å) and 2 Te at 3.49 and 3.71 Å [2 more Te at 4.26 Å]", "Te": "2 S at 2.43 Å (98° apart) and 4 Rb at 3.49 to 3.91 Å", "S": "1 Te at 2.43 Å and 6 Rb at 3.37 to 3.65 Å"}, "lowest_mixture_of_other_formulas": [{"formula": "Rb2TeS3", "space_group": "P2_1/c", "share_of_atoms": 0.6, "formation_energy_eV_per_atom": -0.882, "structure_is_by_analogy": true}, {"formula": "Rb2TeS", "space_group": "Pnma", "share_of_atoms": 0.4, "formation_energy_eV_per_atom": -1.076, "structure_is_from": "Alexandria"}], "energy_above_that_mixture_meV_per_atom": -36}, "notes_on_the_results": {"notes": ["The relaxed crystal is itself among the listed phases, one built by analogy with a form of Cs₂TeS₂.", "No moments survive from a start with parallel spins.", "The band gap is indirect, from a point near k = (0, 1, 0.17) to a point near k = (0, 0.56, 0). At their nearest, the two edges' k-points lie 0.29 Å⁻¹ apart. The least direct gap lies at the zone-boundary point k = (0, 1, 0). Here k is in the reciprocal axes of the conventional cell."], "on_the_method": {"known_error": "On compounds with a large volume per atom in our tests, it missed measured formation enthalpies by 0.06 eV per atom and volumes by 1.7% on average. Its competing phases and elements may have used any of our builds. Put on one zero, their energies agreed within 0.13 meV per atom in nine of ten, but about one magnetic run in fifty ended in another state."}}, "run_times": {"relaxation_and_ground_state": ["The learned potential PET-MAD, first guess at the structure, which DFT may not use (10 atoms): 10 s on 4 vCPUs (AMD EPYC).", "r²SCAN+rVV10 single point, 3 runs (10 atoms): from 8 s (3×3×3 k-mesh) to 24 s (32 k-points, spin-polarised) on 4 vCPUs (Intel Xeon), summing to 51 s.", "r²SCAN+rVV10 relaxation (10 atoms, 32 k-points, 6 steps): 45 s on 4 vCPUs (Intel Xeon).", "r²SCAN+rVV10 single point with band energies (10 atoms, 36 k-points, bands at 54 k-points): 5 s on 16 vCPUs (AMD EPYC).", "r²SCAN+rVV10 single point with band energies (10 atoms, 36 k-points, bands at 18 k-points): 16 s on 4 vCPUs (Intel Xeon).", "r²SCAN+rVV10+SOC single point with band energies (10 atoms, 3×3×3 k-mesh, bands at 12 k-points): 9 s on 16 vCPUs (Intel Xeon).", "Together these used 12 vCPU-minutes."]}}